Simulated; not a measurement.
{"formula": "Zr3Ir4", "space_group": "R-3", "property": "plasma frequency and Fermi velocity", "method": {"name": "r²SCAN", "program": "The DFT code and BoltzTraP2 26.3.1", "known_error": "In our tests on 28 metals, its plasma frequencies missed the measured ones by 13% in the median and were mostly too high, most of all in the magnets Fe and FeSn, at 1.7 and 2.6 times the measured."}, "notes": ["BoltzTraP2 interpolated the bands from 1128 irreducible k-points. The sums over the Fermi surface are at 300 K, without spin–orbit coupling. The plasma frequency is Drude's, unscreened. All electrons are taken to have one mean free path λ, which isn't calculated. Correlations that make electrons heavier are left out."], "values": {"plasma_frequency_eV": 2.88, "rms_fermi_velocity_1e5_m_per_s": 2.89, "resistivity_times_mean_free_path_1e-16_ohm_m2": 18.3, "lowest_plasma_frequency_eV": 2.74, "highest_plasma_frequency_eV": 3.14, "resistivity_times_mean_free_path_along_best_axis_1e-16_ohm_m2": 16.5, "resistivity_times_mean_free_path_along_worst_axis_1e-16_ohm_m2": 19.3}, "structure": {"cell": {"a": 12.287, "c": 5.573}, "sites": [["Zr", "18f", 0.0386, 0.2176, 0.2296], ["Ir", "3a", 0, 0, 0], ["Ir", "3b", 0, 0, 0.5], ["Ir", "18f", 0.0416, 0.2513, 0.7219]], "relaxed_in": "r²SCAN", "starting_structure": "a calculated one from the Alexandria database"}, "ground_state": {"method": "r²SCAN", "program": "dft", "energy_above_hull_meV_per_atom": 75, "magnetic_order": "none"}, "notes_on_the_results": {"notes": ["The plasma frequency is 2.74 eV in the ab plane and 3.14 along c, with a root mean square of 2.88. On their own k-mesh, these sums have 0.66 states per eV and atom at the Fermi level.", "The resistivity times λ is 19.3 × 10⁻¹⁶ Ω m² in the ab plane and 16.5 along c, with a harmonic mean of 18.3."]}, "run_times": {"this_property": ["r²SCAN single point with band energies, 8 runs (14 atoms, 200 k-points): from 6 s (bands at 62 k-points) to 50 s (bands at 320 k-points) on 16 vCPUs, summing to 3.5 min.", "BoltzTraP2, band interpolation and Boltzmann transport, 4 runs (14 atoms, 7 bands): from 4 s (62 irreducible k-points) to 10 s (1,128 irreducible k-points) on 4 vCPUs (AMD EPYC), summing to 23 s.", "Together these used 58 vCPU-minutes."]}}